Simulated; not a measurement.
{"formula": "Ca4Ag3Ga", "space_group": "P4/mmm", "property": "Bader charges", "method": {"name": "r²SCAN, with Bader's analysis of the density", "program": "our DFT code", "known_error": "In our tests on over 100 crystals, our DFT code's and VASP's mean charges of an element differed by 0.01 e in the median, and by about 0.3 e at most, in perchlorates, where our DFT code's match a calculation with all the electrons."}, "notes": ["A Bader charge is not an oxidation state: in a salt it's usually smaller, and in an alloy it also counts how the atoms share the space.", "Our own script averages the atoms' charges, and gives any maximum of the density on a bond between two like atoms of a non-metal or metalloid to those atoms.", "Electrons between the atoms, as in an electride, count as an atom's unless the density has a maximum there."], "structure": {"cell": {"a": 3.645, "c": 14.956}, "sites": [["Ca", "2g", 0, 0, 0.125], ["Ca", "2g", 0, 0, 0.3778], ["Ag", "1c", 0.5, 0.5, 0], ["Ag", "2h", 0.5, 0.5, 0.2517], ["Ga", "1d", 0.5, 0.5, 0.5]], "relaxed_in": "r²SCAN", "starting_structure": "a calculated one from the Alexandria database"}, "values": {"mean_charges_e": {"Ca": 1.33, "Ag": -1.3, "Ga": -1.43}, "mean_basin_volumes_Å3": {"Ca": 15.0, "Ag": 34.6, "Ga": 34.8}}, "ground_state": {"method": "r²SCAN", "program": "our DFT code", "energy_above_hull_meV_per_atom": 34, "magnetic_order": "none"}, "notes_on_the_results": {"notes": ["The remaining notes are on the crystal's structure and ground state.", "Another structure of this formula, one from Alexandria in space group Pmm2, lies 11 meV per atom below the crystal."]}, "run_times": {"this_property": ["Our DFT code, r²SCAN single point with Bader charges (8 atoms, 484 k-points): 37 s on 4 vCPUs (Intel Xeon)."]}}